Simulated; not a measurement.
{"formula": "NaCdBr3", "space_group": "R-3", "property": "band gap", "method": {"name": "HSE06, without phonons or spin–orbit coupling, but for the values that name the coupling", "program": "dft"}, "notes": ["HSE06's band edges were sought on its k-mesh, at points where the ground state's bands lie at or near their edges, and where its own levels pointed to a narrower gap. So a place that symmetry doesn't fix is usually taken from those bands, and is only rough.", "The change that spin–orbit coupling makes to the gap is from HSE06 made self-consistent with it.", "Coordinates of k are in the reciprocal axes of the conventional cell."], "values": {"band_gap_eV": 4.2, "gap_type": "indirect", "valence_top_at": "near k = (0.35, −0.16, 0.38)", "conduction_bottom_at": "Γ", "least_direct_gap_eV": 4.32, "least_direct_gap_at": "Γ", "band_gap_with_spin_orbit_eV": 4.05, "valence_top_with_spin_orbit_at": "zone-boundary point k = (0, 0, 1.5)", "least_direct_gap_with_spin_orbit_eV": 4.17}, "structure": {"cell": {"a": 7.079, "c": 19.647}, "sites": [["Na", "6c", 0, 0, 0.1497], ["Cd", "6c", 0, 0, 0.341], ["Br", "18f", 0.0117, 0.3632, 0.9194]], "relaxed_in": "r²SCAN+rVV10", "starting_structure": "a calculated one, made by putting other elements into a structure from the Materials Project or the Crystallography Open Database and relaxing it with the learned potential PET-OMat"}, "ground_state": {"method": "r²SCAN+rVV10", "program": "dft", "energy_above_hull_meV_per_atom": 24, "band_gap_eV": 3.6, "magnetic_order": "none"}, "notes_on_the_results": {"on_the_method": {"known_error": "In our tests on ten ionic halides to which it gave 4 to 6 eV, HSE06 was 1.1 to 2.6 eV narrower than the measured band gap."}}, "run_times": {"this_property": ["HSE06 single point with band energies (10 atoms, 25 k-points, bands at 4 k-points): 14 s on 16 vCPUs (Intel Xeon).", "r²SCAN+SOC single point with band energies (10 atoms, 25 k-points, with a search for the band edges over many further k-points): 8 s on 16 vCPUs (Intel Xeon).", "HSE06+SOC single point with band energies (10 atoms, 25 k-points, bands at 2 k-points): 1.8 min on 16 vCPUs (Intel Xeon).", "r²SCAN single point, 2 runs (10 atoms): 3 s (50 k-points) and 14 s (162 k-points) on 4 vCPUs.", "r²SCAN single point with band energies, 2 runs (10 atoms, 50 k-points): 10 s (bands at 21 k-points) and 14 s (bands at 41 k-points) on 4 vCPUs (Intel Xeon).", "Together these used 37 vCPU-minutes."]}}